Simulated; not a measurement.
{"formula": "TaBS", "space_group": "R-3m", "property": "one free layer's structure and bands, and the energy to peel it off the crystal", "method": {"name": "r²SCAN+rVV10", "program": "dft", "known_error": "In our tests its exfoliation energies lay within the wide scatter of measurements for three crystals and 35% under the one measurement for a fourth, and of gapless layers only graphene has been compared, whose work function it put 0.3 eV too low."}, "notes": ["The layer's values leave out spin–orbit coupling.", "The shortest contact between the crystal's layers is S–S.", "The layer was relaxed with about 14 Å of vacuum between its images, keeping its symmetry, and wasn't tested for distortions or unstable vibrations. Its cell is converged to about 0.3% by its stress, with any steps made between relaxations in fixed cells.", "The space group and the ground state are the bulk crystal's, as are the sizes of the errors in the later notes, though their warnings about the method hold for the layer too."], "caution": "The crystal's structure or ground state is in some doubt; see the notes after the results.", "structure": {"free_layer": {"layer_group_in_its_standard_setting": "p-3m1", "cell": {"a": 3.196, "b": 3.196, "gamma": 120.0}, "columns": ["element", "x", "y", "height_Å"], "atoms": [["Ta", 0.0, 0.0, -1.569], ["Ta", 0.0, 0.0, 1.569], ["B", 0.6667, 0.3333, -0.011], ["B", 0.3333, 0.6667, 0.011], ["S", 0.3333, 0.6667, -3.197], ["S", 0.6667, 0.3333, 3.197]], "relaxed_in": "r²SCAN+rVV10"}, "bulk_crystal": {"cell": {"a": 3.196, "c": 28.48}, "sites": [["Ta", "6c", 0, 0, 0.0551], ["B", "6c", 0, 0, 0.3337], ["S", "6c", 0, 0, 0.2211]], "relaxed_in": "r²SCAN+rVV10", "starting_structure": "a calculated one from the Open Quantum Materials Database"}}, "values": {"exfoliation_energy_meV_per_Å2": 25.2, "exfoliation_energy_meV_per_atom": 37, "layer_band_gap_eV": 0.0, "layer_states_at_fermi_level_per_eV_per_atom": 0.15, "layer_work_function_eV": 5.52, "layer_magnetic_order": "none", "layer_thickness_between_outermost_nuclei_Å": 6.39, "layer_strain_when_freed_percent": 0.0, "layer_spacing_in_the_crystal_Å": 9.49, "shortest_contact_between_layers_Å": 3.61}, "ground_state": {"method": "r²SCAN+rVV10", "program": "dft", "energy_above_hull_meV_per_atom": 17, "magnetic_order": "none"}, "notes_on_the_results": {"notes": ["The remaining notes are on the crystal's structure and ground state.", "The crystal lies 17 meV per atom above another structure of this formula, one from our own calculations in space group R3m."]}, "run_times": {"this_property": ["r²SCAN+rVV10 single point, 7 runs (6 atoms): from 9 s (289 k-points, cell with vacuum) to 32 s (2,023 k-points) on 4 vCPUs (AMD EPYC), summing to 2.0 min.", "r²SCAN+rVV10 single point (6 atoms, 2,023 k-points): 18 s on 16 vCPUs (AMD EPYC).", "r²SCAN+rVV10 relaxation in a fixed cell, 2 runs (6 atoms, 289 k-points, cell with vacuum): 6 s (3 steps) and 6 s (4 steps) on 16 vCPUs.", "r²SCAN+rVV10 single point with band energies (6 atoms, 289 k-points, bands at 192 k-points, cell with vacuum): 8 s on 16 vCPUs (AMD EPYC).", "Together these used 18 vCPU-minutes."]}}